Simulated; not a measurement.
{"formula": "AgCrSe2", "space_group": "R3m", "property": "refractive index and optical absorption", "method": {"name": "r²SCAN by independent particles, moved to HSE06's gap, without excitons, local fields, phonons or spin–orbit coupling", "program": "dft", "known_error": "We have no test on magnets, and in our tests on 54 other crystals with direct gaps over 1.2 eV, it missed the refractive index measured below the gap by 3% on average."}, "notes": ["In a magnet one shift for all transitions is crude, and those within an ion's own shell, which colour many such crystals, are missing.", "HSE06 can open a false gap in a magnetic chalcogenide, pnictide or intermetallic compound of V, Cr, Fe, Co or Ni that is really a metal, or make a real gap far too wide: in one of our tests three times the measured one.", "The onsets share the error of HSE06's gap. In our tests on 44 magnetic insulators of 3d metals, HSE06 missed the measured gap, mostly an edge of absorption, by 0.7 eV on average, and was usually too wide.", "Coordinates of k are in the reciprocal axes of the conventional cell.", "The remaining notes are on the crystal's structure and ground state.", "A crystal with this formula and space group has been made, but this one began from another, predicted structure, and needn't have the same arrangement of atoms.", "r²SCAN can choose the wrong magnetic order, or give one to a crystal that really has none."], "caution": "The crystal's structure or ground state is in some doubt; see the notes after the results.", "structure": {"cell": {"a": 3.708, "c": 20.173}, "sites": [["Ag", "3a", 0, 0, 0], ["Cr", "3a", 0, 0, 0.1649], ["Se", "3a", 0, 0, 0.5681], ["Se", "3a", 0, 0, 0.7625]], "relaxed_in": "r²SCAN", "starting_structure": "a calculated one from the Alexandria database"}, "values": {"refractive_index_at_long_wavelengths": 3.44, "electronic_permittivity": 11.8, "refractive_index_at_589_nm": 3.84, "refractive_index_at_589_nm_by_polarisation": {"across c": 3.91, "along c": 3.72}, "birefringence_at_long_wavelengths": 0.09, "birefringence_at_589_nm": 0.189, "abbe_number": null, "onset_of_direct_absorption_at_1_per_μm_eV": 1.46, "onset_above_band_gap_eV": 0.77, "onset_of_direct_absorption_at_10_per_μm_eV": 1.66, "direct_absorption_at_589_nm_per_μm": 29, "efficiency_of_an_ideal_solar_cell_0.5_μm_thick_by_direct_absorption_percent": 10.9}, "ground_state": {"method": "r²SCAN", "program": "dft", "energy_above_hull_meV_per_atom": 44, "magnetic_order": "ferromagnetic"}, "notes_on_the_results": {"notes": ["Every transition is moved up by 0.51 eV, which makes the least direct gap 1.46 eV, as in HSE06. The band gap in HSE06 is 0.69 eV, and without phonons nothing is absorbed between the two.", "The transition across r²SCAN's least direct gap, at a point near k = (0, 0.23, 1.17), is weak: its Kane energy 2|p|²/m is 0.89 eV, as a mean over polarisations (1.3 across c and 0.00 along c). The first transition at that point whose mean Kane energy is 1 eV or more lies 0.79 eV higher.", "The polarisations' onsets lie close together: their spread, from where one reaches 1 per μm to where all do, is 0.08 eV.", "Up to 8 eV, the mean ε₂, smoothed, has peaks of 11 at 2.0 eV, 13 at 3.2 eV and 11 at 4.6 eV.", "Light of 589 nm lies above the direct gap, so the index there is the real part of a complex one, which we haven't tested and which can change fast with the wavelength. The mean index doesn't rise from 656 nm to 486, where it is 4.20 and 3.68, so it has no Abbe number.", "Sunlight (AM1.5G) offers 60.9 mA/cm² above the band gap of 0.69 eV, of which a film 500 nm thick on a mirror, with no reflection at its front, absorbs 30.1 by direct transitions. With only the radiative loss of a perfect absorber with that gap, a film's efficiency would be 10.9%. With so indirect a gap a real film also absorbs with a phonon's help, as silicon does, and could be far more efficient.", "The remaining notes are on the crystal's structure and ground state.", "The crystal lies 44 meV per atom above another structure of this formula, a measured one (COD 9012117) in space group R3m too but with its atoms arranged differently.", "Without a U, the gap in r²SCAN of a compound with moments on an open d shell can be several times too narrow."]}, "run_times": {"this_property": ["HSE06 single point with band energies (4 atoms, 100 k-points, bands at 5 k-points, spin-polarised): 25 s on 16 vCPUs (AMD EPYC).", "PBEsol+U single point, 6 runs (4 atoms, 32 k-points, spin-polarised): 6 to 12 s each on 4 vCPUs (AMD EPYC), summing to 53 s.", "PBEsol+U search for the lowest filling of the orbitals (4 atoms, 32 k-points, spin-polarised, light settings): 12 s on 4 vCPUs (AMD EPYC).", "HSE06 single point with band energies (4 atoms, 100 k-points, bands at 5 k-points, spin-polarised): 68 s on 16 vCPUs (AMD EPYC).", "r²SCAN single point with independent-particle optics, 2 runs (4 atoms, 512 k-points, spin-polarised): 42 s (1 k-point for the optics, 12 empty bands) and 3.1 min (22 empty bands) on 4 vCPUs (AMD EPYC).", "Together these used 45 vCPU-minutes."]}}